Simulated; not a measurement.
{"formula": "FeNi2Ir3", "space_group": "C2/m", "property": "magnetic ground state among collinear orders", "method": {"name": "r²SCAN", "program": "dft", "known_error": "On metals of V to Ni other than oxides and halides in our tests, it told rightly whether a magnet has a net moment or is an antiferromagnet in 82 of 96, made strong magnets' net moments 14% too large on average, and gave moments to 13 of 22 that have no magnetic order. Its competing phases and elements may have used any of our builds. Put on one zero, their energies agreed within 0.13 meV per atom in nine of ten, but about one magnetic run in fifty ended in another state."}, "notes": ["The moments are spins alone, and a site's is that within a sphere whose radius is about 0.4 of its atom's shortest bond.", "A label such as Ir2 counts that element's sites, in the structure's order.", "The values with spin–orbit coupling rest on a further run, with no atom moved and the spins started along c. All the others leave it out.", "r²SCAN puts the magnetic metals Cr, Fe and Co too low in energy beside many of their compounds, so one that has been made can seem unstable, most of all where that element is among its competing phases.", "Plain r²SCAN's moments in the antiferromagnetic metals that we tested were about right where the measured ones are large, but 1 to 2 μB too high where those are about 2 μB or less. Plain r²SCAN also gives moments, small or large, to many metals that have no magnetic order."], "caution": "Some of these results are doubtful; see the notes after them.", "structure": {"cell": {"a": 11.356, "b": 2.67, "c": 5.188, "beta": 100.8}, "sites": [["Fe", "2a", 0, 0, 0], ["Ni", "4i", 0.3348, 0, 0.6662], ["Ir", "2c", 0, 0, 0.5], ["Ir", "4i", 0.3319, 0, 0.1664]], "relaxed_in": "r²SCAN", "starting_structure": "a calculated one from the Alexandria database"}, "values": {"magnetic_order": "antiferromagnetic", "kind_of_order_is_decided_in_this_method": true, "net_moment_μB_per_formula_unit": 0.0, "site_moments_μB": {"Fe": [3.19, -3.19], "Ni": [0.69, -0.69], "Ir2": [0.03, -0.03]}, "with_spin_orbit": {"sizes_of_spin_moments_μB": {"Fe": 3.18, "Ni": 0.66}}, "without_it_on_the_same_k_points": {"sizes_of_spin_moments_μB": {"Fe": 3.18, "Ni": 0.68}}, "list_of_orders": [{"order": "the ground state's order (spins opposed in none of the Fe–Fe pairs at 2.67 Å, all at 5.23 Å and all at 5.83 Å)", "energy_meV_per_magnetic_atom": -18.0}, {"order": "spins opposed in none of the Fe–Fe pairs at 2.67 Å, half at 5.23 Å and all at 5.83 Å", "energy_meV_per_magnetic_atom": -13.9}, {"order": "spins opposed in none of the Fe–Fe pairs at 2.67 Å, all at 5.23 Å and half at 5.83 Å", "energy_meV_per_magnetic_atom": -12.8}, {"order": "spins opposed in none of the Fe–Fe pairs at 2.67 Å, none at 5.23 Å and all at 5.83 Å", "energy_meV_per_magnetic_atom": -6.6}, {"order": "parallel spins", "energy_meV_per_magnetic_atom": 0}, {"order": "spins opposed in all of the Fe–Fe pairs at 2.67 Å, all at 5.23 Å and half at 5.83 Å", "energy_meV_per_magnetic_atom": 13.0}]}, "ground_state": {"method": "r²SCAN", "program": "dft", "energy_above_hull_meV_per_atom": 39}, "notes_on_the_results": {"notes": ["By their coarse meshes of k-points, the list's energies can be several meV off.", "Spins are parallel out to 2.69 Å, and opposed in all of the Ni–Ni pairs at 4.41 Å and in all of the Fe–Ni pairs at 4.44 Å.", "This is the lowest state found from 11 collinear starts. The list's distances and energies, per Fe or Ni atom, are from rougher runs with fewer k-points, on the structure relaxed from parallel spins. With the two compared states relaxed and with the full k-points, this state lies 15.3 meV per Fe or Ni atom below parallel spins. The list leaves out further states, from −5.4 up."]}}